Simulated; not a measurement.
{"formula": "Cu2MoSe4", "space_group": "P-42m", "property": "point defect", "of": {"defect": "Ta on Mo's site"}, "method": {"name": "HSE06 supercell at one k-point, with the atoms held where r²SCAN+rVV10 left them after a search in PBEsol, and corrected for its size", "program": "VASP 6.6.1, with our DFT code for the band gap and the permittivities, and pydefect 0.10.1 for the correction"}, "notes": ["Charges from +1 to −1 were calculated, in a supercell of 56 atoms whose images lie 11.0 Å apart. There, at one mean-value k-point, away from Γ, VASP relaxed nine defect structures with PBEsol, and then, with r²SCAN+rVV10, the best at each charge that the defect held. A relaxation stops, often at its first step in the second functional, once it is predicted to gain under 4 meV more in the first or 8 meV in the second, and that gain is counted. One that runs out of steps may have up to 50 meV left. The size correction (after Kumagai and Oba) uses a static permittivity of 6.4 to 8.6 by axis.", "Where Ta has a partly filled d or f shell, its levels are less sure, since its structures and spins come from semilocal functionals, and a hybrid too can misplace such a shell.", "Only the nearest neighbours are listed, so longer bonds may be left out.", "Spin–orbit coupling is left out, though it is strong in the 5d shell of Ta, so any level or spin that involves that shell is less sure.", "The remaining notes are on the crystal's structure and ground state.", "r²SCAN+rVV10 puts Cu's and Ag's filled d levels too high, so such a compound's gap is typically 0.6 to 1.1 eV too narrow, and can close."], "caution": "Some of these results are doubtful; see the notes after them.", "values": {"host_band_gap_eV": 1.35, "stable_charges": [0, -1], "transition_levels": [{"charges": "0/-1", "above_valence_band_eV": null, "below_conduction_band_eV": null}]}, "structure": {"cell": {"a": 5.497, "c": 5.48}, "sites": [["Cu", "2e", 0.5, 0, 0], ["Mo", "1a", 0, 0, 0], ["Se", "4n", 0.2441, 0.2441, 0.2566]], "relaxed_in": "r²SCAN+rVV10", "starting_structure": "a calculated one from the Alexandria database"}, "ground_state": {"method": "r²SCAN+rVV10", "program": "our DFT code", "energy_above_hull_meV_per_atom": 45, "magnetic_order": "none"}, "notes_on_the_results": {"notes": ["VASP then ran HSE06 on three of the defect's structures and on the perfect cell, with the atoms held. Those are the states that were stable in r²SCAN or might become so, with any other spin that lay lowest in PBEsol but that neither of the two could hold, and the hybrid hasn't tested any other charge. The valence-band top is the perfect cell's highest level, moved by r²SCAN's step from its k-point to the true top, and the gap of 1.4 eV is HSE06's by our DFT code.", "A carrier that is widely spread in r²SCAN isn't shown to be localised in the hybrid. In so small a cell its exchange with itself and the size correction then make its level too deep, so that isn't settled. In our tests such acceptors came out 0.15 to 0.35 eV deeper than measured.", "As the Fermi level rises through the gap, the defect's charge goes from 0 to −1. (0/−1) isn't settled, and came out 0.29 eV above the valence-band top and 1.06 eV below the conduction-band bottom. No positive state was found to be stable in the gap (though the crossing (+1/0) lies only 0.13 eV inside the valence band).", "Counting from the valence-band top, the study from r²SCAN+rVV10's energies, in the same gap, has (0/−1) at 0.13 eV.", "At a charge of −1, it has 4 Se at 2.43 Å and 4 Cu at 2.78 Å, where Mo had 4 Se at 2.36 Å and 4 Cu at 2.75 Å. At a charge of 0, with one unpaired electron, it has 4 Se at 2.43 Å and 4 Cu at 2.78 Å, where Mo had 4 Se at 2.36 Å and 4 Cu at 2.75 Å.", "The remaining notes are on the crystal's structure and ground state.", "Another structure of this formula, one built by analogy with a form of Cu₂WSe₄, in space group I-42m, lies 8 meV per atom below the crystal."], "on_the_method": {"known_error": "Only two deep acceptors' levels were checked, which were 0.06 and 0.13 eV deeper than measured."}}, "run_times": {"this_property": ["Our DFT code, r²SCAN single point, 2 runs (7 atoms): 7 s (54 k-points) and 14 s (250 k-points) on 4 vCPUs (AMD EPYC).", "Our DFT code, r²SCAN single point with band energies, 4 runs (7 atoms): from 11 s (108 k-points, bands at 4 k-points) to 22 s (128 k-points, bands at 99 k-points) on 4 vCPUs, summing to 61 s.", "Our DFT code, HSE06 single point with band energies (7 atoms, 5×5×5 k-mesh, bands at 6 k-points): 60 s on 16 vCPUs (AMD EPYC).", "Our DFT code, r²SCAN DFPT Γ-point phonons, permittivity and Born charges with their ground state (7 atoms, 128 k-points, further k-points of its own for the field's response): 34 s on 16 vCPUs (AMD EPYC).", "pydefect, finite-size charge corrections, 15 runs: 2 to 6 s each on 4 vCPUs, summing to 43 s.", "Its runs, timed or not, include those on the perfect crystal, and the semilocal search for the defect's structures."]}}